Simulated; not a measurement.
{"formula": "Ba2ScSnO6", "space_group": "Fm-3m", "property": "magnetic ordering temperature, exchange couplings and magnons", "method": {"name": "r²SCAN linear response, with a classical Monte Carlo", "program": "The DFT code and UppASD 6.0.2"}, "notes": ["These values belong to the calculated collinear order, which may well not be the real one, and another order would have others.", "The spins are turned slightly, with all the electrons free to relax, and the energy is mapped on E = −Σ J e·e over pairs of unit vectors, so a positive J favours parallel spins.", "The Curie–Weiss temperature is much rougher than an ordering temperature, and can have the wrong sign where couplings compete.", "A coupling's neighbours are the number of such pairs that an atom of its first site has, on average.", "The values leave out spin–orbit coupling.", "The remaining notes are on the crystal's structure and ground state.", "r²SCAN can give a metal moments that are too large, or that the real one lacks, and can choose the wrong order."], "caution": "Some of these results are doubtful; see the notes after them.", "values": {"curie_temperature_K": 121, "mean_field_temperature_K": 160, "curie_weiss_temperature_K": 160, "model_keeps_the_order": true, "magnon_bandwidth_meV": 740, "spin_wave_stiffness_meV_Å2": 776, "exchange_stiffness_pJ_per_m": 2.2, "mean_spins_with_what_they_induce_μB": {"O": 0.17}, "chief_couplings": [{"pair": "O–O", "distance_Å": 2.91, "neighbours": 4, "J_meV": 3.7}, {"pair": "O–O", "distance_Å": 2.97, "neighbours": 4, "J_meV": 4.07}, {"pair": "O–O", "distance_Å": 4.12, "neighbours": 1, "J_meV": 5.09}, {"pair": "O–O", "distance_Å": 4.16, "neighbours": 4, "J_meV": 1.67}, {"pair": "O–O", "distance_Å": 4.19, "neighbours": 1, "J_meV": 0.43}, {"pair": "O–O", "distance_Å": 5.09, "neighbours": 16, "J_meV": -0.82}, {"pair": "O–O", "distance_Å": 5.88, "neighbours": 8, "J_meV": 1.42}, {"pair": "O–O", "distance_Å": 5.88, "neighbours": 4, "J_meV": 0.23}]}, "structure": {"cell": {"a": 8.316}, "sites": [["Ba", "8c", 0.25, 0.25, 0.25], ["Sc", "4a", 0, 0, 0], ["Sn", "4b", 0.5, 0.5, 0.5], ["O", "24e", 0.2522, 0, 0]], "relaxed_in": "r²SCAN", "starting_structure": "a calculated one from the Alexandria database"}, "ground_state": {"method": "r²SCAN", "program": "dft", "energy_above_hull_meV_per_atom": 24, "magnetic_order": "ferromagnetic"}, "notes_on_the_results": {"notes": ["No d or f shell in it has a moment of over 0.25 μB, so the model takes the atoms with the largest moments for its spins. Such moments needn't act as rigid spins, so its temperatures may be far off.", "An oxide or a halide without a gap is often a false metal, whose couplings can be far from the real crystal's.", "In this calculation it is a metal.", "All of one atom's couplings add up to: O +41.3 meV. The model fades them out between 12 and 24 Å, and each sum is of the faded ones, though the chief couplings are given whole.", "In the model this order is stable against every small turn, so no spiral, canting or other order lies lower.", "Moments this small change their size as they turn, which the model leaves out, so the temperatures may be wrong by a factor of two or more. Couplings that oppose this order cancel 35% of those that favour it. The Monte Carlo's figure is sensitive to errors in that share.", "The magnons are from linear spin-wave theory without anisotropy. The higher magnons would be broadened by the electrons' spin flips. The model holds these small moments at a fixed size, so its magnons may be far off.", "The response is on a k-mesh of 729 points, with a smearing of 0.1 eV.", "A metal's distant couplings converge slowly. In our test on 142 metals of up to 16 atoms, by the force theorem, a k-mesh 1.5 times as fine, with the couplings faded out by 36 Å, changed the mean-field temperature by a median 1%. It changed those stiffnesses and magnon speeds that we would give as values by a median 3%, and one in ten by over 14%, and it reversed the order's stability against small turns in 9 of the metals.", "The remaining notes are on the crystal's structure and ground state.", "The crystal's carriers and moments are those of holes in its anions' p bands. A functional without exact exchange spreads such holes too far, and so can a hybrid on the same symmetric structure. A real crystal would probably trap them, on single anions or in bonds between two, and not be a magnetic metal."]}, "run_times": {"this_property": ["r²SCAN single point (10 atoms, 5×5×5 k-mesh, spin-polarised, light settings): 5 s on 4 vCPUs (AMD EPYC).", "r²SCAN single point with exchange couplings (10 atoms, 9×9×9 k-mesh, spin-polarised): 8.4 min on 4 vCPUs (Intel Xeon).", "UppASD, classical Heisenberg Monte Carlo temperature scan with the model's ground state and spin waves (6 spins and 7,098 couplings per cell, supercells of some thousands of spins): 4.7 min on 4 vCPUs (Intel Xeon).", "Together these used 53 vCPU-minutes."]}}